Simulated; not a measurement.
{"formula": "MgAl2Se4", "space_group": "P-42m", "property": "spin–orbit splittings at the band edges", "method": {"name": "r²SCAN with spin–orbit coupling", "program": "dft", "known_error": "In our tests on 11 semiconductors with no atom heavier than tellurium, r²SCAN's split-off energies were typically 5% under the measured ones (in Carrier and Wei, arXiv:cond-mat/0403409), while its gaps are usually too narrow, and its spin splittings have had only one test against measurement (Sakano et al., arXiv:1205.3005)."}, "notes": ["The bands, and so the gap, were made self-consistent with spin–orbit coupling, with no atom moved.", "The remaining notes are on the crystal's structure and ground state.", "The gap in r²SCAN+rVV10 is typically 20 to 30% too narrow, by our tests."], "caution": "The crystal's structure or ground state is in some doubt; see the notes after the results.", "structure": {"cell": {"a": 5.445, "c": 5.884}, "sites": [["Mg", "1a", 0, 0, 0], ["Al", "2f", 0.5, 0, 0.5], ["Se", "4n", 0.2681, 0.2681, 0.2553]], "relaxed_in": "r²SCAN+rVV10", "starting_structure": "a calculated one from the Alexandria database"}, "values": {"r²SCAN_gap_without_the_coupling_eV": 2.74, "r²SCAN_gap_with_the_coupling_eV": 2.71, "valence_top_at": "A", "conduction_bottom_at": "Γ", "valence_spin_splitting_meV": 0, "valence_spin_splitting_coefficient_α_eV_Å": "under 0.05", "conduction_spin_splitting_meV": 0, "conduction_spin_splitting_coefficient_α_eV_Å": "under 0.05"}, "ground_state": {"method": "r²SCAN+rVV10", "program": "dft", "energy_above_hull_meV_per_atom": 18, "magnetic_order": "none"}, "notes_on_the_results": {"notes": ["Without the coupling, neither edge is a threefold level that lies clear of the other bands, so no split-off energy is given.", "Spins at the valence edge: the band's two branches lie within 1 meV of each other. Near A they have no splitting that is linear in k, or one with a coefficient under 0.05 eV Å. The fit gives about 0.038, which is too small to be resolved here.", "Spins at the conduction edge: the band's two branches lie within 1 meV of each other. Near Γ they have no splitting that is linear in k, or one with a coefficient under 0.05 eV Å. The fit gives about 0.038, which is too small to be resolved here.", "The remaining notes are on the crystal's structure and ground state.", "The crystal lies 18 meV per atom above another structure of this formula, one built by analogy with a form of ZnAl₂Se₄, in space group I-4."]}, "run_times": {"this_property": ["r²SCAN single point, 2 runs (7 atoms): 6 s (54 k-points) and 9 s (250 k-points) on 4 vCPUs (AMD EPYC).", "r²SCAN single point with band energies, 2 runs (7 atoms, 54 k-points): 7 s (bands at 6 k-points) and 9 s (bands at 42 k-points) on 4 vCPUs (AMD EPYC).", "r²SCAN+SOC single point with band energies (7 atoms, 54 k-points, with a search for the band edges over many further k-points): 17 s on 16 vCPUs (AMD EPYC).", "Together these used 6.6 vCPU-minutes."]}}